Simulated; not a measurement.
{"formula": "Sc5ZrAu4", "space_group": "P4/mmm", "property": "relaxed structure and formation energy", "method": {"name": "r²SCAN", "program": "our DFT code", "known_error": "On alloys and other crystals with few anions or none in our tests, it missed measured formation enthalpies by 0.05 eV per atom and volumes by 1.5% on average. Its competing phases and elements may have used any of our builds. Put on one zero, their energies agreed within 0.13 meV per atom in nine of ten, but about one magnetic run in fifty ended in another state."}, "notes": ["A learned potential took the relaxation's first steps, and DFT finished it. No distortion of lower symmetry was looked for, except any that an order of spins or orbitals brings, so the crystal may be unstable against one.", "The values with spin–orbit coupling rest on a further run, with no atom moved. All the others leave it out. In our tests on six compounds, our DFT code and VASP differed by 0.01 eV per atom on average in the coupling's effect on the formation energy.", "The hull is built from a list of measured and predicted phases of these elements, in the same method. Most of those were relaxed by a learned potential and then loosely by DFT, which in a few left the potential's cell as it was.", "In our tests the cohesive energies of 22 transition metals missed by 0.4 eV per atom on average, and a compound carries its elements' errors in proportion.", "The states at the Fermi level are averaged over about 0.1 eV.", "A label such as Sc1 counts that element's sites, in the structure's order.", "The formation energy is relative to hcp Sc (ferromagnetic in r²SCAN, unlike the real metal; the moments lower that metal by about 40 meV per Sc atom), ω-Zr (lower in r²SCAN than its usual form) and fcc Au.", "Our list of phases has no other structure of this formula, so none was compared."], "caution": "Some of these results are doubtful; see the notes after them.", "structure": {"cell": {"a": 3.345, "c": 18.11}, "sites": [["Sc", "1a", 0, 0, 0], ["Sc", "2g", 0, 0, 0.19], ["Sc", "2g", 0, 0, 0.3801], ["Zr", "1d", 0.5, 0.5, 0.5], ["Au", "2h", 0.5, 0.5, 0.0949], ["Au", "2h", 0.5, 0.5, 0.2862]], "relaxed_in": "r²SCAN", "before_relaxation": {"source": "a calculated one from the Alexandria database", "space_group": "P4/mmm", "cell": {"a": 3.369, "c": 18.072}, "sites": [["Sc", "1a", 0, 0, 0], ["Sc", "2g", 0, 0, 0.1912], ["Sc", "2g", 0, 0, 0.3823], ["Zr", "1d", 0.5, 0.5, 0.5], ["Au", "2h", 0.5, 0.5, 0.0954], ["Au", "2h", 0.5, 0.5, 0.2874]]}}, "values": {"formation_energy_eV_per_atom": -0.678, "energy_above_hull_meV_per_atom": 60, "cohesive_energy_eV_per_atom": 4.63, "band_gap_eV": 0.0, "states_at_fermi_level_per_eV_per_atom": 0.75, "unenhanced_sommerfeld_coefficient_mJ_per_K2_per_mol_of_atoms": 1.76, "density_g_per_cm3": 9.05, "volume_Å3_per_atom": 20.27, "magnetic_order": "none", "list_of_orders": [{"order": "spins opposed in all of the Zr–Zr pairs at 3.35 Å and all at 18.11 Å (0.3 μB on Zr)", "energy_meV_per_magnetic_atom": -2.6}, {"order": "spins opposed in all of the Zr–Zr pairs at 3.35 Å and none at 18.11 Å (0.3 μB on Zr)", "energy_meV_per_magnetic_atom": -1.3}, {"order": "no moments", "energy_meV_per_magnetic_atom": 0}], "formation_energy_with_spin_orbit_eV_per_atom": -0.705, "band_gap_with_spin_orbit_eV": 0.0, "states_at_fermi_level_with_spin_orbit_per_eV_per_atom": 0.73, "dimensions_of_bonding": 3, "is_polar": false, "nearest_neighbours_Å": {"Sc–Au": 2.91, "Sc–Zr": 3.21}, "neighbours": {"Sc1": "8 Au at 2.92 Å and 6 Sc (4 at 3.35 and 2 at 3.44 Å)", "Sc2": "8 Au (4 at 2.93 and 4 at 2.94 Å) and 6 Sc (4 at 3.35 and 2 at 3.44 Å)", "Sc3": "4 Au at 2.91 Å, 4 Zr at 3.21 Å and 5 Sc (4 at 3.35 and 1 at 3.44 Å)", "Zr": "8 Sc at 3.21 Å and 4 Zr at 3.35 Å [cuboctahedron]", "Au1": "8 Sc (4 at 2.92 and 4 at 2.93 Å) and 6 Au (4 at 3.35, 1 at 3.44 and 1 at 3.46 Å)", "Au2": "8 Sc (4 at 2.91 and 4 at 2.94 Å) and 4 Au at 3.35 Å"}, "shortest_distances_of_other_pairs_Å": {"Zr–Au": 3.87}, "lowest_mixture_of_other_formulas": [{"formula": "ScAu", "space_group": "Cmcm", "share_of_atoms": 0.467, "formation_energy_eV_per_atom": -0.86, "structure_is_by_analogy": true}, {"formula": "Sc2Au", "space_group": "Pnma", "share_of_atoms": 0.4, "formation_energy_eV_per_atom": -0.715, "structure_is_from": "the Materials Project"}, {"formula": "Zr3Au", "space_group": "Pm-3n", "share_of_atoms": 0.133, "formation_energy_eV_per_atom": -0.375, "structure_is_from": "the Materials Project"}], "energy_above_that_mixture_meV_per_atom": 60}, "notes_on_the_results": {"notes": ["The ScAu in the mixture lies 5 meV per atom below a measured form, which is in space group Pm-3m (COD 1510291).", "This is the lowest state found from eight collinear starts. The list's distances and energies, per Zr, are from rougher runs with fewer k-points, on the structure relaxed from parallel spins. With the two compared states relaxed and with the full k-points, the lowest of them loses its moments."]}, "run_times": {"relaxation_and_ground_state": ["The learned potential PET-MAD, first guess at the structure, which DFT may not use (10 atoms): 14 s on 4 vCPUs (AMD EPYC).", "Our DFT code, r²SCAN single point, 11 runs: from 13 s (10 atoms, 162 k-points, light settings) to 66 s (20 atoms, 81 k-points, spin-polarised, light settings) on 4 vCPUs (AMD EPYC), summing to 4.3 min.", "Our DFT code, r²SCAN single point, 6 runs (20 atoms, spin-polarised): from 21 s (98 k-points, light settings) to 64 s (256 k-points) on 16 vCPUs (AMD EPYC), summing to 3.2 min.", "Our DFT code, r²SCAN relaxation (10 atoms, 256 k-points, 4 steps): 14 s on 16 vCPUs (AMD EPYC).", "Our DFT code, r²SCAN single point with band energies (10 atoms, 288 k-points, bands at 126 k-points): 13 s on 16 vCPUs (AMD EPYC).", "Our DFT code, r²SCAN single point with density of states (10 atoms, 98 k-points, 784-point k-mesh for the density of states): 25 s on 4 vCPUs (AMD EPYC).", "Our DFT code, r²SCAN+SOC single point with density of states (10 atoms, 98 k-points, 784-point k-mesh for the density of states): 23 s on 16 vCPUs (AMD EPYC).", "Together these used 85 vCPU-minutes."]}}